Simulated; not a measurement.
{"formula": "Pd3B", "space_group": "P6_322", "property": "electric field gradients and quadrupole couplings", "method": {"name": "r²SCAN", "program": "our DFT code", "known_error": "In our tests on 74 crystals, 83 quadrupole couplings of various elements lay typically 10% from the measured ones, and within 25% four times in five, though small ones can be far off."}, "notes": ["The gradients are for atoms at rest. Vzz is the tensor's principal value of largest size. A coupling is the size of eQVzz/h, for the isotope's tabulated quadrupole moment Q (Stone, IAEA, INDC(NDS)-0833, 2021).", "The gradient at Pd is what is left of large parts that cancel. In our repeats of gradients over 0.3 × 10²¹ V/m² that passed our other checks, our DFT code's and VASP's sizes differed by over a quarter at 3 of 36 sites of Pd and 12 of 55 of Pt."], "caution": "Some of these results are doubtful; see the notes after them.", "values": {"sites": {"Pd": {"Vzz_1e21_V_per_m2": 3.15, "asymmetry": 0.56, "isotope": "105Pd", "quadrupole_coupling_size_MHz": 50.3, "highest_NQR_line_MHz": 14.3}, "B": {"Vzz_1e21_V_per_m2": 0.06, "asymmetry": 0.0, "Vzz_axis": "along c", "isotope": "11B", "quadrupole_coupling_size_MHz": 0.061, "highest_NQR_line_MHz": 0.03}}}, "structure": {"cell": {"a": 5.043, "c": 4.821}, "sites": [["Pd", "6g", 0.3221, 0, 0], ["B", "2c", "1/3", "2/3", 0.25]], "relaxed_in": "r²SCAN", "starting_structure": "a calculated one from the Alexandria database"}, "ground_state": {"method": "r²SCAN", "program": "our DFT code", "energy_above_hull_meV_per_atom": 14, "magnetic_order": "none"}, "notes_on_the_results": {"notes": ["At B, a coarser mesh of k-points changes the gradient by 12%.", "By Löwdin's projections, B's p orbital along the axis of Vzz holds 0.79 electrons, and the two across it 0.82 each on average. These counts move charge from anions to cations, so they compare only between sites with like neighbours, and to about 0.03 electron. In our tests an imbalance of under 0.2 electron followed the gradient poorly.", "At Pd, a coarser mesh of k-points may change the gradient by up to a quarter, or by 0.04 × 10²¹ V/m² where it is small.", "The remaining notes are on the crystal's structure and ground state.", "The crystal lies 14 meV per atom above another structure of this formula, a measured one (COD 1511295) in space group Pnma."]}, "run_times": {"this_property": ["Our DFT code, r²SCAN single point with electric field gradients (8 atoms, 4,352 k-points): 13 s on 16 vCPUs (AMD EPYC).", "Our DFT code, r²SCAN single point with electric field gradients (8 atoms, 13×13×13 k-mesh): 29 s on 4 vCPUs (AMD EPYC).", "Our DFT code, r²SCAN single point (8 atoms, 10×10×10 k-mesh): 23 s on 4 vCPUs (AMD EPYC).", "Together these used 6.9 vCPU-minutes."]}}